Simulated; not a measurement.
{"material": "amorphous Zr₅₈La₄₂ oxide", "family": "optical oxide films and glasses", "design": {"base": "Zr", "second": "La", "second_percent": 42, "third": null, "third_percent": 0, "fourth": null, "fourth_percent": 0}, "nominal_atomic_percent": {"La": 15.05, "O": 64.16, "Zr": 20.79}, "method": "One cell of this glass, which learned potentials quenched from the melt and DFT then relaxed. One cell's values scatter about the glass's. Springs kept the hot anions from pairing. So fast a quench leaves more disorder than a real glass has, and the composition may really crystallise or unmix. VASP then calculated the cells in r²SCAN+rVV10 at one k-point, without spin. A learned potential proposes how the ions follow a strain or a field, and directions in which it slides are pinned. That can leave one cell's modulus a fifth too high. The moduli are Voigt's averages, an upper bound. Neighbours are counted within 1.32 times the cation's usual distance to its three nearest anions, and their means are over the cations. The mean bond length averages each kind of bond's median. The formation energy is from the elements' crystals and molecules, with no correction. The electrons' responses are plain r²SCAN's. The spectrum is of independent electrons on a finer mesh, with the empty bands raised by HSE06's shift. Tauc's line is fitted where α is 30,000 to 200,000 per cm, and no gap is given where it ends well below the cells' lowest transitions. The index is at 633 nm, from ε∞ in a finite field, with that spectrum's dispersion.", "check_against_measurements": {"summary": "Against measurements on dense films and bulk glasses of oxides and oxynitrides, this method's mean error, and its root-mean-square error in a change, were: density 1% low and 5% (45 cases); Young's modulus 18% low and 21% (29 cases); index 1% high and 3% (34 cases); dielectric constant κ 3% low and 37% (76 cases); Tauc gap 13% low and 23% (31 cases, and 1 with no value). Over amorphous materials of all sorts, they were 1% high and 2% for 50 bond lengths, and 1% high and 13% for 53 coordination numbers. No formation energy or thermal conductivity was compared.", "properties": {"density": {"bar": "met", "least_change_taken_as_resolved": "12%"}, "Young's modulus": {"bar": "missed, with an error in a change of 21% (23% among films), against a bar of 11% and 64% for predicting no change", "least_change_taken_as_resolved": "26%"}, "refractive index": {"bar": "missed, with an error in a change of 4.1% among films, against a bar of 3.5% and 19% for predicting no change", "least_change_taken_as_resolved": "7%"}, "dielectric constant κ": {"bar": "missed, with an error in a change of 37% (45% among films), against a bar of 15% and 90% for predicting no change", "least_change_taken_as_resolved": "57%"}, "Tauc gap": {"bar": "missed, with an error in a change of 23%, against a bar of 9% and 39% for predicting no change", "least_change_taken_as_resolved": "26%"}, "mean bond length": {"bar": "missed, with an error in a change of 2.7% among films, against a bar of 2% and 22% for predicting no change", "least_change_taken_as_resolved": "4%"}, "mean coordination number": {"bar": "missed, with an error in a change of 13% (15% among films), against a bar of 10% and 69% for predicting no change", "least_change_taken_as_resolved": "17%"}}}, "known_limit": "In the comparison with measurements, five of nine films with much La or Zr had a calculated κ of 1.6 to 1.8 times the measured one, though two of LaLuO₃ had a third too little. So a rise in κ that comes from adding either may not be real.", "atoms_in_the_cell": {"La": 16, "O": 66, "Zr": 21}, "density_g_per_cm3": 5.662, "youngs_modulus_gpa": 115.657, "mean_coordination": 6.568, "mean_bond_length_angstrom": 2.299, "formation_energy_ev_per_atom": -3.726, "bulk_modulus_gpa": 100.633, "shear_modulus_gpa": 44.196, "failures": [], "structure_from_the_learned_potential": {"cubic_cell_side_angstrom": 11.524, "positions_angstrom": {"La": [[1.584, 5.412, 2.754], [5.201, 3.736, 3.412], [9.959, 2.898, 3.564], [1.163, 3.96, 5.969], [10.05, 4.278, 8.738], [6.512, 9.849, 7.281], [10.926, 8.137, 8.248], [11.038, 2.519, 0.136], [1.321, 0.182, 5.941], [1.849, 6.077, 10.04], [1.875, 2.251, 8.823], [9.591, 6.119, 5.351], [7.046, 1.751, 9.409], [7.449, 6.723, 9.269], [2.033, 8.795, 1.302], [5.319, 9.334, 10.908]], "O": [[8.597, 0.893, 2.514], [5.616, 3.07, 7.74], [0.948, 3.445, 1.782], [5.911, 1.436, 2.842], [3.895, 5.027, 11.023], [2.311, 9.615, 6.302], [8.41, 10.096, 0.914], [5.539, 0.314, 7.905], [3.346, 1.473, 1.791], [2.832, 3.487, 3.798], [11.112, 5.332, 6.952], [8.285, 7.992, 4.423], [8.204, 5.423, 7.344], [10.175, 0.199, 11.213], [10.663, 10.314, 9.117], [0.647, 3.839, 9.922], [6.318, 7.224, 11.187], [4.395, 7.702, 5.58], [5.029, 11.29, 0.904], [8.978, 1.5, 5.159], [11.156, 6.367, 9.662], [9.488, 8.312, 10.336], [2.579, 0.259, 3.913], [5.248, 6.037, 8.377], [0.692, 6.7, 0.742], [6.079, 7.689, 2.403], [4.542, 9.225, 8.715], [2.867, 10.472, 11.124], [7.03, 11.309, 10.715], [11.306, 8.101, 5.612], [9.751, 9.847, 3.317], [4.055, 5.937, 2.656], [8.918, 5.569, 10.841], [3.681, 7.654, 0.254], [11.319, 4.885, 4.182], [10.67, 10.917, 6.217], [0.116, 9.879, 0.73], [4.072, 2.185, 10.034], [0.521, 2.091, 4.667], [5.198, 11.522, 5.066], [5.362, 4.903, 5.607], [11.412, 1.025, 2.202], [1.783, 11.235, 8.538], [1.314, 8.783, 9.792], [6.714, 10.525, 2.979], [1.45, 1.134, 10.909], [9.183, 7.378, 1.678], [2.411, 5.832, 5.438], [3.954, 9.506, 2.748], [2.251, 7.376, 7.657], [6.616, 4.333, 10.065], [9.058, 2.879, 10.376], [7.934, 10.717, 5.648], [2.202, 7.776, 3.575], [6.911, 2.168, 0.322], [8.934, 8.418, 7.057], [11.248, 2.019, 7.542], [8.255, 4.287, 4.751], [6.31, 2.307, 5.265], [8.395, 11.502, 8.396], [2.898, 1.883, 6.644], [7.2, 9.113, 9.326], [6.317, 4.691, 1.525], [9.442, 3.723, 1.49], [8.403, 2.672, 7.548], [3.042, 4.547, 8.088]], "Zr": [[4.434, 11.435, 3.091], [7.87, 3.971, 0.292], [7.299, 0.617, 4.289], [0.612, 10.764, 10.392], [4.093, 5.957, 6.728], [4.758, 4.207, 9.367], [10.224, 6.925, 0.047], [1.702, 1.969, 2.987], [10.2, 11.019, 1.727], [7.931, 8.649, 2.566], [8.798, 10.287, 10.147], [1.759, 7.8, 5.58], [4.861, 1.495, 6.534], [7.031, 0.362, 1.191], [9.518, 9.445, 5.362], [3.487, 0.84, 11.466], [4.416, 7.741, 3.573], [5.085, 6.17, 0.77], [2.662, 9.37, 8.336], [9.56, 0.965, 7.016], [7.181, 3.929, 6.414]]}}, "structure_relaxed_by_dft": {"cubic_cell_side_angstrom": 11.506, "positions_angstrom": {"La": [[1.578, 5.399, 2.732], [5.181, 3.721, 3.398], [9.952, 2.903, 3.564], [1.185, 3.967, 5.953], [10.046, 4.266, 8.706], [6.394, 9.723, 7.183], [10.903, 8.128, 8.228], [11.029, 2.515, 0.133], [1.32, 0.178, 5.929], [1.848, 6.062, 10.022], [1.891, 2.245, 8.821], [9.554, 6.126, 5.348], [7.04, 1.743, 9.389], [7.468, 6.744, 9.253], [2.054, 8.756, 1.29], [5.309, 9.325, 10.855]], "O": [[8.578, 0.897, 2.51], [5.607, 3.053, 7.725], [0.954, 3.442, 1.772], [5.896, 1.426, 2.84], [3.891, 5.001, 11.009], [2.279, 9.582, 6.302], [8.391, 10.091, 0.909], [5.564, 0.267, 7.861], [3.361, 1.475, 1.801], [2.824, 3.474, 3.799], [11.12, 5.355, 6.941], [8.249, 7.987, 4.416], [8.197, 5.427, 7.324], [10.185, 0.193, 11.208], [10.658, 10.273, 9.123], [0.649, 3.836, 9.908], [6.323, 7.234, 11.188], [4.492, 7.735, 5.624], [5.02, 11.247, 0.907], [8.97, 1.485, 5.15], [11.123, 6.366, 9.637], [9.438, 8.295, 10.316], [2.53, 0.209, 3.873], [5.261, 6.05, 8.375], [0.705, 6.68, 0.732], [6.058, 7.659, 2.4], [4.51, 9.18, 8.669], [2.869, 10.458, 11.08], [6.996, 11.28, 10.695], [11.25, 8.107, 5.59], [9.714, 9.855, 3.337], [4.032, 5.932, 2.641], [8.909, 5.561, 10.828], [3.665, 7.619, 0.191], [11.306, 4.9, 4.182], [10.651, 10.898, 6.232], [0.145, 9.877, 0.778], [4.096, 2.187, 10.012], [0.523, 2.091, 4.661], [5.167, 11.489, 5.054], [5.355, 4.896, 5.598], [11.388, 1.041, 2.207], [1.754, 11.215, 8.526], [1.299, 8.755, 9.809], [6.697, 10.492, 2.98], [1.47, 1.141, 10.905], [9.181, 7.383, 1.679], [2.448, 5.844, 5.426], [3.964, 9.465, 2.739], [2.193, 7.368, 7.655], [6.628, 4.333, 10.032], [9.053, 2.872, 10.359], [7.882, 10.7, 5.67], [2.196, 7.778, 3.59], [6.901, 2.16, 0.315], [8.879, 8.372, 7.037], [11.26, 2.057, 7.529], [8.236, 4.281, 4.738], [6.308, 2.295, 5.259], [8.47, 0.047, 8.444], [2.891, 1.863, 6.644], [7.172, 9.122, 9.261], [6.291, 4.666, 1.515], [9.428, 3.717, 1.483], [8.4, 2.687, 7.529], [3.049, 4.553, 8.09]], "Zr": [[4.419, 11.397, 3.088], [7.861, 3.967, 0.281], [7.294, 0.612, 4.28], [0.616, 10.742, 10.402], [4.111, 5.98, 6.722], [4.763, 4.209, 9.354], [10.212, 6.919, 0.045], [1.697, 1.951, 2.974], [10.176, 11.011, 1.735], [7.895, 8.635, 2.555], [8.77, 10.274, 10.118], [1.71, 7.782, 5.575], [4.864, 1.475, 6.526], [7.008, 0.363, 1.184], [9.476, 9.443, 5.368], [3.505, 0.85, 11.451], [4.418, 7.719, 3.601], [5.071, 6.17, 0.77], [2.623, 9.35, 8.337], [9.573, 0.994, 7.025], [7.166, 3.934, 6.406]]}}, "run_times": ["melt and quench on the learned potential PET-MAD-S 1.6, 6 runs (98 to 103 atoms): 8,258 to 15,128 s each on 4 vCPUs (AMD EPYC).", "r²SCAN+rVV10 relaxation in VASP, 6 runs (98 to 103 atoms): 631 to 994 s each on 16 vCPUs (AMD EPYC, Intel Xeon).", "r²SCAN response to a field in VASP, 4 runs (98 to 103 atoms): 1,781 to 3,157 s each on 16 vCPUs (AMD EPYC, Intel Xeon).", "r²SCAN+rVV10 force constants in VASP, 4 runs (98 to 103 atoms): 882 to 1,643 s each on 16 vCPUs (AMD EPYC, Intel Xeon).", "r²SCAN+rVV10 elastic constants in VASP, 6 runs (98 to 103 atoms): 1,070 to 3,351 s each on 16 vCPUs (AMD EPYC, Intel Xeon).", "HSE06 levels in VASP, 4 runs (98 to 103 atoms): 393 to 617 s each on 16 vCPUs (AMD EPYC, Intel Xeon).", "r²SCAN optical spectrum in VASP, 4 runs (98 to 103 atoms): 985 to 1,576 s each on 16 vCPUs (AMD EPYC, Intel Xeon).", "r²SCAN response to a field in VASP (again, by damped steps, as the Born charges had missed their sum rule) (98 atoms): 6,436 s on 16 vCPUs (AMD EPYC)."]}